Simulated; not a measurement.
{"series": "on amorphous InGaZnO₄ with 6.9 OH per nm²: first ZrL₄ binds at O–H and loses L as HL; and in this step H₂O replaces the grafted group's L with OH, releasing HL", "what_changes": "the ligand L", "about": "These values are gathered from the members' own records, and the series may have further members that aren't given here. A pair of members is compared in the methods that have both. The methods disagree on it if two put it in opposite orders, each by more than any stated margin, and it's otherwise too close to tell if one is within that margin. Signs are counted likewise. A percentage is null where the mean size is within the margin. Agreement between methods doesn't show that they're right.", "quantities": [{"quantity": "the barrier from the lowest earlier minimum on the surface to the saddle, in eV"}, {"quantity": "the largest rise on the whole way from the reactants to the products, any desorption included, in eV"}, {"quantity": "the saddle's energy from the gas, in eV"}, {"quantity": "the adsorption energy, in eV", "methods_and_checks": ["Plane-wave PAW DFT on slabs in the DFT code, with no zero-point terms. A learned potential proposed the structures, r²SCAN+rVV10 converged them, and any other method is a single point on those. This sort of step missed our check against measurements. Against 4 measured apparent activation energies, of silanes with silica's OH and of water with Al–CH₃, with zero-point terms added, r²SCAN+rVV10 was off by 0.27 eV on average (31% of their mean size), and too low in 2. On the same structures the error was 0.26 eV (30%) in HSE06-D3(BJ), 0.28 eV (33%) in rev-vdW-DF2, 0.48 eV (56%) in RPBE. Of 5 differences over 0.3 eV between those cases, r²SCAN+rVV10 had the right sign in 3, and was off by 0.45 eV (55%) on average. One reference was measured in supercritical CO₂, and one is our slope through two measured rates. No barrier of a metal precursor, or on a nitride, was checked. As a rough test of energies, one molecule's ligand exchanges in r²SCAN+rVV10 released this share of a whole cycle's measured heat, which includes the film's condensation: 72% for Al₂O₃. RPBE has no dispersion term, so can put a state that dispersion binds, as it does a large adsorbed molecule, far too high. The methods' agreement is therefore also counted without it."], "members": [{"member": "Cl", "note": "Its own record lists a doubt. It lies at whichever site of one amorphous patch its own search chose, so a difference from another member can be that of their sites.", "r²SCAN+rVV10": -0.93, "HSE06-D3(BJ)": -0.93, "rev-vdW-DF2": -0.88, "RPBE": -0.6, "ωB97M-V": -0.84}, {"member": "NEtMe", "note": "Its own record lists a doubt. It lies at whichever site of one amorphous patch its own search chose, so a difference from another member can be that of their sites.", "r²SCAN+rVV10": -1.12, "HSE06-D3(BJ)": -0.87, "rev-vdW-DF2": -0.88, "RPBE": 0.54}, {"member": "NMe₂", "note": "Its own record lists a doubt. It lies at whichever site of one amorphous patch its own search chose, so a difference from another member can be that of their sites.", "r²SCAN+rVV10": -1.08, "HSE06-D3(BJ)": -1.07, "rev-vdW-DF2": -1.06, "RPBE": -0.67}], "agreement": {"margin": 0.03, "all methods but RPBE": {"on_each_member's_sign": {"agree": 3, "disagree": 0}, "on_each_pair's_order": {"agree": 1, "disagree": 2}}, "all methods": {"on_each_member's_sign": {"agree": 2, "disagree": 1}, "on_each_pair's_order": {"agree": 1, "disagree": 2}}, "HSE06-D3(BJ) against r²SCAN+rVV10": {"on_each_member's_sign": {"agree": 3, "disagree": 0}, "on_each_pair's_order": {"agree": 1, "disagree": 2}, "mean_difference": 0.0867, "mean_absolute_difference_as_percent_of_the_mean_size": 8.3, "mean_absolute_difference_in_changes_between_members_as_percent_of_their_mean_size": 131.6}, "rev-vdW-DF2 against r²SCAN+rVV10": {"on_each_member's_sign": {"agree": 3, "disagree": 0}, "on_each_pair's_order": {"agree": 1, "disagree": 1, "too_close_to_tell": 1}, "mean_difference": 0.103, "mean_absolute_difference_as_percent_of_the_mean_size": 9.9, "mean_absolute_difference_in_changes_between_members_as_percent_of_their_mean_size": 115.8}, "RPBE against r²SCAN+rVV10": {"on_each_member's_sign": {"agree": 2, "disagree": 1}, "on_each_pair's_order": {"agree": 1, "disagree": 2}, "mean_difference": 0.8, "mean_absolute_difference_as_percent_of_the_mean_size": 76.7, "mean_absolute_difference_in_changes_between_members_as_percent_of_their_mean_size": 700.0}}}, {"quantity": "the reaction energy, in eV", "methods_and_checks": ["Plane-wave PAW DFT on slabs in the DFT code, with no zero-point terms. A learned potential proposed the structures, r²SCAN+rVV10 converged them, and any other method is a single point on those. This sort of step missed our check against measurements. Against 4 measured apparent activation energies, of silanes with silica's OH and of water with Al–CH₃, with zero-point terms added, r²SCAN+rVV10 was off by 0.27 eV on average (31% of their mean size), and too low in 2. On the same structures the error was 0.26 eV (30%) in HSE06-D3(BJ), 0.28 eV (33%) in rev-vdW-DF2, 0.48 eV (56%) in RPBE. Of 5 differences over 0.3 eV between those cases, r²SCAN+rVV10 had the right sign in 3, and was off by 0.45 eV (55%) on average. One reference was measured in supercritical CO₂, and one is our slope through two measured rates. No barrier of a metal precursor, or on a nitride, was checked. As a rough test of energies, one molecule's ligand exchanges in r²SCAN+rVV10 released this share of a whole cycle's measured heat, which includes the film's condensation: 72% for Al₂O₃. RPBE has no dispersion term, so can put a state that dispersion binds, as it does a large adsorbed molecule, far too high. The methods' agreement is therefore also counted without it."], "members": [{"member": "Cl", "note": "Its own record lists a doubt. It lies at whichever site of one amorphous patch its own search chose, so a difference from another member can be that of their sites.", "r²SCAN+rVV10": 0.41, "HSE06-D3(BJ)": 0.49, "rev-vdW-DF2": 0.31, "RPBE": 0.09, "ωB97M-V": 0.36}, {"member": "NEtMe", "note": "Its own record lists a doubt. It lies at whichever site of one amorphous patch its own search chose, so a difference from another member can be that of their sites.", "r²SCAN+rVV10": -1.59, "HSE06-D3(BJ)": -1.61, "rev-vdW-DF2": -1.5, "RPBE": -1.65}, {"member": "NMe₂", "note": "Its own record lists a doubt. It lies at whichever site of one amorphous patch its own search chose, so a difference from another member can be that of their sites.", "r²SCAN+rVV10": -1.04, "HSE06-D3(BJ)": -1.05, "rev-vdW-DF2": -1.03, "RPBE": -1.48}], "agreement": {"margin": 0.03, "all methods but RPBE": {"on_each_member's_sign": {"agree": 3, "disagree": 0}, "on_each_pair's_order": {"agree": 3, "disagree": 0}}, "all methods": {"on_each_member's_sign": {"agree": 3, "disagree": 0}, "on_each_pair's_order": {"agree": 3, "disagree": 0}}, "HSE06-D3(BJ) against r²SCAN+rVV10": {"on_each_member's_sign": {"agree": 3, "disagree": 0}, "on_each_pair's_order": {"agree": 3, "disagree": 0}, "mean_difference": 0.0167, "mean_absolute_difference_as_percent_of_the_mean_size": 3.6, "mean_absolute_difference_in_changes_between_members_as_percent_of_their_mean_size": 5.0}, "rev-vdW-DF2 against r²SCAN+rVV10": {"on_each_member's_sign": {"agree": 3, "disagree": 0}, "on_each_pair's_order": {"agree": 3, "disagree": 0}, "mean_difference": 0.0, "mean_absolute_difference_as_percent_of_the_mean_size": 6.6, "mean_absolute_difference_in_changes_between_members_as_percent_of_their_mean_size": 9.5}, "RPBE against r²SCAN+rVV10": {"on_each_member's_sign": {"agree": 3, "disagree": 0}, "on_each_pair's_order": {"agree": 3, "disagree": 0}, "mean_difference": -0.273, "mean_absolute_difference_as_percent_of_the_mean_size": 27.0, "mean_absolute_difference_in_changes_between_members_as_percent_of_their_mean_size": 19.0}}}]}